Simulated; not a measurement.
{"formula": "BaCaMg2Si2", "space_group": "P-3m1", "property": "lattice thermal conductivity", "of": {"temperature_K": 300}, "method": {"name": "the phonons' Boltzmann equation with three-phonon, four-phonon and isotope scattering but none by electrons, and wave-like tunnelling between branches, on forces from r²SCAN", "program": "The DFT code, phono3py 4.13 and FourPhonon 1.3, with our own scripts for the force constants", "known_error": "In our test on six metals, against the lattice's part in published calculations that have the electrons' scattering, three came within 15% and three were about 2 to 4 times too high, and four carbides and nitrides that we checked for their high values were 4 to 9 times too high."}, "notes": ["The crystal is taken as perfectly ordered, and any mixing of its elements on one kind of site, as in a solid solution, would usually lower the conductivity, and greatly if their masses differ widely.", "The conductivity is a mean over directions, for the perfect lattice as it is at 0 K, whether or not that survives to this temperature.", "The force constants were fitted to the forces in 124 randomly displaced supercells, without the long-range forces of Born charges, which need a gap.", "In r²SCAN the crystal has no gap, or one of under 0.1 eV. Heat that electrons carry, which is most of a good metal's, is left out, and so is their scattering of phonons. In our test, InAs, InSb and black phosphorus, whose calculated gaps are under 0.1 eV, came within 13% of their measured conductivities. Cu, TiC and θ-TaN came within 15% of the lattice's part in published calculations that have that scattering, but W was 4 times as high. Al was about 2 to 3.5 times as high as published even without it. TiN, HfN, TaC and NbC, which were checked for their high values, were 4 to 9 times as high as published lattice parts.", "The strongest bonds set the cubic forces' share, which says little of a loosely held atom.", "The carriers' medians are weighted by the heat that each mode carries, and that of the free path needn't be the product of the other two. These medians follow whichever modes still carry the heat, so more scattering can raise them.", "The carriers' speed along a direction is only its part that way, and the figures that name no direction are of the mean.", "Branches are counted from the lowest at each wavevector.", "The phonons' mesh has 2,025 wavevectors, and a listed mode's share of the heat is that of all its equivalent wavevectors together. The modes nearest Γ also stand for the longer waves that the mesh misses, so their shares, and those of the lowest frequencies, depend on the mesh.", "Tunnelling between branches is in the conductivity, and is left out of the shares of the heat and of the medians.", "The heat capacity and the diffusivity too are the vibrations' alone.", "The supercells' electrons are smeared by 0.2 eV, which weakens any anomaly that comes from the Fermi surface.", "Wavevectors q are in the reciprocal axes of the conventional cell."], "caution": "Some of these results are doubtful; see the notes after them.", "values": {"conductivity_W_per_m_K": 1.8, "conductivity_by_axis_W_per_m_K": {"a": 2.2, "b": 2.2, "c": 0.96}, "isotopically_pure_conductivity_W_per_m_K": 1.8, "conductivity_in_100_nm_grains_W_per_m_K": 1.4, "conductivity_by_axis_within_one_100_nm_grain_W_per_m_K": {"a": 1.7, "b": 1.7, "c": 0.69}, "frequency_below_which_heat_is_carried_in_100_nm_grains_cm-1": {"50%": 74, "90%": 242}, "percent_of_heat_by_the_lowest_three_branches_in_100_nm_grains": 51, "lattice_thermal_diffusivity_mm2_per_s": 1.2, "isochoric_heat_capacity_MJ_per_m3_K": 1.47, "heat_carriers": {"median_free_path_nm": 13, "median_speed_km_per_s": 2.7, "median_lifetime_ps": 5.7, "percent_of_heat_capacity_that_carries_half_the_heat": 0.89}, "heat_carriers_along_the_best_direction": {"median_speed_km_per_s": 2.2, "median_lifetime_ps": 3.9, "percent_of_heat_capacity_that_carries_half_the_heat": 0.98}, "heat_carriers_along_the_worst_direction": {"median_speed_km_per_s": 2.3, "median_lifetime_ps": 14, "percent_of_heat_capacity_that_carries_half_the_heat": 0.15}, "frequency_below_which_heat_is_carried_cm-1": {"50%": 49, "90%": 232}, "percent_of_heat_by_frequency_cm-1": {"0 to 50": 52, "50 to 100": 17, "100 to 150": 5, "150 to 200": 11, "200 to 250": 10, "250 to 300": 4, "over 300": 2}, "percent_of_heat_by_branch": {"1": 17, "2": 24, "3": 22, "4": 4, "5": 4, "6": 1, "7 to 18": 29}, "modes_that_carry_the_most_heat": [{"branch": 3, "at": "q = (1/15, 0, 0)", "equivalent_wavevectors": 6, "frequency_cm-1": 30, "speed_km_per_s": 5.1, "lifetime_ps": 29, "percent_of_heat": 7.3}, {"branch": 2, "at": "q = (1/15, 0, 0)", "equivalent_wavevectors": 6, "frequency_cm-1": 19, "speed_km_per_s": 3.3, "lifetime_ps": 39, "percent_of_heat": 4.1}, {"branch": 1, "at": "q = (1/15, 0, 0)", "equivalent_wavevectors": 6, "frequency_cm-1": 18, "speed_km_per_s": 3.3, "lifetime_ps": 37, "percent_of_heat": 3.8}, {"branch": 3, "at": "q = (0, 1/15, 1/9)", "equivalent_wavevectors": 6, "frequency_cm-1": 36, "speed_km_per_s": 4.7, "lifetime_ps": 17, "percent_of_heat": 3.1}, {"branch": 3, "at": "q = (1/15, 0, 1/9)", "equivalent_wavevectors": 6, "frequency_cm-1": 38, "speed_km_per_s": 4.8, "lifetime_ps": 16, "percent_of_heat": 2.9}, {"branch": 2, "at": "q = (1/15, 0, 1/9)", "equivalent_wavevectors": 6, "frequency_cm-1": 23, "speed_km_per_s": 3.1, "lifetime_ps": 28, "percent_of_heat": 2.1}, {"branch": 2, "at": "q = (0, 1/15, 1/9)", "equivalent_wavevectors": 6, "frequency_cm-1": 25, "speed_km_per_s": 3.3, "lifetime_ps": 24, "percent_of_heat": 2.1}, {"branch": 2, "at": "q = (1/15, 1/15, 1/9)", "equivalent_wavevectors": 12, "frequency_cm-1": 35, "speed_km_per_s": 2.9, "lifetime_ps": 14, "percent_of_heat": 1.5}], "heat_capacity_weighted_anharmonic_linewidth_percent_of_frequency": 5.0, "cubic_forces_at_classical_thermal_displacements_percent_of_harmonic": 17, "four_phonon_percent_of_heat_carrying_phonons_scattering": 12, "tunnelling_percent_of_conductivity": 12}, "structure": {"cell": {"a": 4.704, "c": 8.171}, "sites": [["Ba", "1a", 0, 0, 0], ["Ca", "1b", 0, 0, 0.5], ["Mg", "2d", "1/3", "2/3", 0.3237], ["Si", "2d", "1/3", "2/3", 0.7121]], "relaxed_in": "r²SCAN", "starting_structure": "a calculated one from the Alexandria database"}, "ground_state": {"method": "r²SCAN", "program": "dft", "energy_above_hull_meV_per_atom": 65, "magnetic_order": "none"}, "notes_on_the_results": {"notes": ["The conductivity would be 13% higher without four-phonon scattering, and unchanged in the relaxation-time approximation.", "Our own correction for the longest sound waves, which phono3py's mesh samples poorly, gives 11% of the conductivity.", "The grains' walls are taken to scatter every phonon. The conductivity in grains includes 0.22 W/(m K) of tunnelling, which was calculated again with the walls' scattering added to the modes' widths. The values by axis within one grain include tunnelling.", "Tunnelling isn't calculated again for the mean values without four-phonon scattering and with one isotope of each element, but is held at 0.22 W/(m K).", "By the fitted force constants, the lowest optical mode at Γ is 81 cm⁻¹, moving the atoms mostly perpendicular to c, with 51% of its kinetic energy on Ba, 18% on Ca, 16% on Si and 15% on Mg; and the lowest mode of the waves that double the cell, at M, is 33 cm⁻¹, with 40% of its kinetic energy on Ba, 40% on Mg and 19% on Ca. Under 40 cm⁻¹ the fit can be off by tens of cm⁻¹, and can hide a weak instability. A mode can be low because its atoms are heavy, so these shares needn't show which atom is held most loosely.", "At 300 K its phonons are strongly damped. Heat then also shifts their frequencies, which is left out, and can change the value by a third or more.", "A separate calculation of its harmonic spectrum, by frozen waves, found no imaginary mode at its own wavevectors."]}, "run_times": {"this_property": ["Drawing of randomly displaced supercells: 1 s on 4 vCPUs (Intel Xeon).", "r²SCAN single point, 122 runs: from 5 s (18 atoms, 36 k-points) to 29 s (30 atoms, 60 k-points) on 16 vCPUs (AMD EPYC), summing to 28 min.", "r²SCAN single point, 6 runs (18 atoms, 3×3×3 k-mesh): 15 to 17 s each on 4 vCPUs (AMD EPYC), summing to 94 s.", "phono3py and FourPhonon, phonon Boltzmann transport with three-phonon scattering and randomly sampled four-phonon processes, after a fit of force constants to given forces (6 atoms, 2,025 three-phonon q-points): 2.4 min on 16 vCPUs (AMD EPYC).", "Together these used 8.3 vCPU-hours."]}}